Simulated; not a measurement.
{"formula": "BaSr2SnS4", "space_group": "Imma", "property": "electronic permittivity and Born charges", "method": {"name": "HSE06 perturbation theory, with the ions held, on the structure from r²SCAN+rVV10", "program": "dft", "known_error": "In our tests of HSE06 on 19 crystals without moments, the electronic permittivity was typically 2% from the measured one, and at worst 35% too low."}, "notes": ["The indices and the reflectance, at normal incidence, hold well below the gap and above the vibrations, and the polarisability is by Clausius and Mossotti's relation. A single permittivity is a mean over directions, and the single index and the reflectance follow from the mean electronic permittivity. The principal indices are listed lowest first, and the birefringence is their spread.", "Tensors have x along a and y in the plane of a and b, and a Born tensor is that of the atom at its site's listed position, with a row for each direction of the field. An element's sites are numbered in the structure's order.", "The values leave out spin–orbit coupling.", "The remaining notes are on the crystal's structure and ground state.", "The gap in r²SCAN+rVV10 is typically 20 to 30% too narrow, by our tests."], "caution": "Some of these results are doubtful; see the notes after them.", "structure": {"cell": {"a": 8.586, "b": 8.603, "c": 12.142}, "sites": [["Ba", "4c", 0.25, 0.25, 0.25], ["Sr", "4a", 0, 0, 0], ["Sr", "4d", 0.25, 0.25, 0.75], ["Sn", "4b", 0, 0, 0.5], ["S", "8h", 0, 0.0102, 0.7491], ["S", "8i", 0.2484, 0.25, 0.505]], "relaxed_in": "r²SCAN+rVV10", "starting_structure": "a calculated one from the Alexandria database"}, "values": {"electronic_permittivity": 5.55, "refractive_index": 2.36, "principal_refractive_indices": [2.319, 2.353, 2.397], "birefringence": 0.078, "reflectance_below_the_gap": 0.163, "electronic_polarisability_Å3_per_formula_unit": 32.3, "electronic_permittivity_tensor": [[5.38, 0, 0], [0, 5.75, 0], [0, 0, 5.54]], "born_charges_e": [{"site": "Ba", "mean": 2.5, "tensor": [[2.5, 0, -0.49], [0, 2.54, 0], [-0.54, 0, 2.46]]}, {"site": "Sr1", "mean": 2.73, "tensor": [[3.01, 0, 0], [0, 2.38, -0.05], [0, -0.05, 2.8]]}, {"site": "Sr2", "mean": 2.29, "tensor": [[2.34, 0, 0.47], [0, 2.28, 0], [0.55, 0, 2.24]]}, {"site": "Sn", "mean": 3.6, "tensor": [[2.98, 0, 0], [0, 4.23, 0.14], [0, 0.12, 3.59]]}, {"site": "S1", "mean": -2.65, "tensor": [[-2.32, 0, 0], [0, -2.31, 0.01], [0, 0.03, -3.32]]}, {"site": "S2", "mean": -2.91, "tensor": [[-3.09, 0, 0.02], [0, -3.4, 0], [-0.01, 0, -2.23]]}]}, "ground_state": {"method": "r²SCAN+rVV10", "program": "dft", "energy_above_hull_meV_per_atom": 86, "magnetic_order": "none"}, "notes_on_the_results": {"notes": ["The structure's stability wasn't tested in HSE06. In r²SCAN+rVV10 a vibration at Γ is imaginary, at 69i cm⁻¹."]}, "run_times": {"this_property": ["HSE06 single point (16 atoms, 2×2×2 k-mesh): 7 s on 16 vCPUs (AMD EPYC).", "HSE06 DFPT permittivity and Born charges with their ground state (16 atoms, 2×2×2 k-mesh, further k-points of its own for the field's response): 4.3 min on 16 vCPUs (Intel Xeon).", "Together these used 70 vCPU-minutes."]}}